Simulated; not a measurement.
{"formula": "LaCu3Si", "space_group": "I4mm", "property": "orbital make-up of the electronic states", "method": {"name": "r²SCAN, with Löwdin's projections of the states", "program": "our DFT code", "known_error": "In our tests on 61 crystals, our DFT code and VASP agreed within 0.05 eV on a centre and 1 point on a share nine times in ten, but another choice of orbitals often changes a share by 10 to 60% of itself, and typically moves a centre by 0.1 eV, or by 0.3 for an early metal's d and 0.7 for a metal's p."}, "notes": ["Our DFT code projects the states on free atoms' orbitals, made orthogonal by Löwdin's method, and our own script averages over energy, so counts and shares are approximate.", "A shell's centre is the mean energy of the middle 80% of its filled states, over all its element's atoms, and its marks are the means around their 10% and 90% points. Its count includes its share of the bonds, so a formally empty shell has one too.", "Energies are from the Fermi level, and states are counted down to −12 eV, or −17 for La 5d and Si 3p. A shell may have gaps between its marks, so its centre is a mean and needn't be a level. Weight in a distant band can pull a mark far out, and the centre too.", "Densities of states are of both spins, and are converged to about 5%, except beside narrow peaks and in dips. Those at the Fermi level are averaged over about 0.1 eV, so beside a steep edge they take in its tail.", "The rest of the states lies in shells that aren't named, such as most elements' outer s, or in no orbital, as between the atoms. Most metals' empty p shells aren't projected on, so their neighbours' counts and shares take in part of that weight.", "The d shell of La is wide enough to take in part of the neighbours' states, so its weight in the filled states and at the Fermi level can be too high.", "The f shell of La is empty in the free atom, so its count is mixed in from other states, and its weight in the filled states and at the Fermi level depends much on the projection."], "structure": {"cell": {"a": 4.246, "c": 9.482}, "sites": [["La", "2a", 0, 0, 0], ["Cu", "2a", 0, 0, 0.382], ["Cu", "4b", 0, 0.5, 0.2435], ["Si", "2a", 0, 0, 0.6308]], "relaxed_in": "r²SCAN", "starting_structure": "a calculated one from the Alexandria database"}, "values": {"filled_shells": {"La 5d": {"electrons_per_atom": 2.4, "centre_eV": -2.58, "lower_mark_eV": -6.6, "upper_mark_eV": -0.3}, "La 4f": {"electrons_per_atom": 0.2, "centre_eV": -2.1, "lower_mark_eV": -4.5, "upper_mark_eV": -0.3}, "Cu 3d": {"electrons_per_atom": 9.7, "centre_eV": -3.22, "lower_mark_eV": -4.1, "upper_mark_eV": -2.2}, "Si 3p": {"electrons_per_atom": 3.4, "centre_eV": -2.97, "lower_mark_eV": -5.4, "upper_mark_eV": -0.5}}, "states_at_the_fermi_level_per_eV_per_atom": 0.6, "mean_states_per_eV_per_atom_in_ranges_from_the_fermi_level": {"−1.5 to 0 eV": 0.5, "−0.3 to 0 eV": 0.51, "0 to 0.3 eV": 0.54, "0 to 1.5 eV": 0.44}, "shares_at_the_fermi_level_percent": {"La 5d": 39, "Si 3p": 18, "Cu 3d": 11, "La 4f": 3, "the rest": 29}, "states_at_the_fermi_level_per_eV_per_atom_of_its_element": {"La 5d": 1.18, "La 4f": 0.081, "Cu 3d": 0.11, "Si 3p": 0.55}}, "ground_state": {"method": "r²SCAN", "program": "our DFT code", "energy_above_hull_meV_per_atom": 55, "magnetic_order": "none"}, "notes_on_the_results": {"notes": ["Within 1.5 eV of the Fermi level the density of states, per eV and atom and averaged over about 0.1 eV, is highest (0.62) at −0.80 eV. Within 1.5 eV of the Fermi level it is lowest (0.30) at the upper end of that range.", "The remaining notes are on the crystal's structure and ground state.", "The crystal's relaxation began in space group Fmm2 with 5 atoms in the primitive cell, and ended within 0.03 Å of the higher symmetry of space group I4mm."]}, "run_times": {"this_property": ["Our DFT code, r²SCAN single point with density of states (5 atoms, 9×9×9 k-mesh, 17×17×17 k-mesh for the density of states): 30 s on 16 vCPUs (AMD EPYC)."]}}